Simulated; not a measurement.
{"formula": "PdHfF6", "space_group": "R-3", "property": "band gap and magnetic moments under pressure", "method": {"name": "r²SCAN, from cells of slightly less and more volume with the shape and atoms relaxed, at 0 K", "program": "dft", "known_error": "In our tests of r²SCAN on nine mostly stiff crystals without moments, the gap's dE/d ln V was on average 1.0 eV from the measured one and its dE/dP 7 meV per GPa, though a soft crystal's error per GPa can be many times that, and those tests say nothing of a magnet's slopes."}, "notes": ["The slopes leave out spin–orbit coupling, which can change them.", "The remaining notes are on the crystal's structure and ground state.", "r²SCAN can choose the wrong magnetic order, or give one to a crystal that really has none."], "caution": "The crystal's structure or ground state is in some doubt; see the notes after the results.", "values": {"gap_slope_with_pressure_meV_per_GPa": null, "gap_slope_with_log_volume_eV": null, "least_direct_gap_slope_with_log_volume_eV": null, "log_moment_slope_with_log_volume": null, "hydrostatic_bulk_modulus_GPa": null}, "structure": {"cell": {"a": 5.351, "c": 14.697}, "sites": [["Pd", "3a", 0, 0, 0], ["Hf", "3b", 0, 0, 0.5], ["F", "18f", 0.0135, 0.3792, 0.2458]], "relaxed_in": "r²SCAN", "starting_structure": "a calculated one, made by putting other elements into a structure from the Materials Project or the Crystallography Open Database and relaxing it with the learned potential PET-OMat"}, "ground_state": {"method": "r²SCAN", "program": "dft", "energy_above_hull_meV_per_atom": 36, "band_gap_eV": 2.6, "band_gap_with_spin_orbit_eV": 2.52, "magnetic_order": "antiferromagnetic"}, "notes_on_the_results": {"notes": ["Under pressure the stress doesn't follow the strain smoothly, as happens near a transition, so the numbers that follow may be far off, and don't count as results. With 2% less and more volume (steps of 0.02 in ln V), and the shape and atoms relaxed, in the same magnetic order, the pressure changes by +0.25 and −0.13 GPa, which is a bulk modulus of 9.5 GPa. Each 1% of volume changes a by 0.58% and c by −0.16%. The r²SCAN gap changes by −5 meV when squeezed and by +6 meV when stretched, so dE/d ln V is 0.29 eV and dE/dP is −30.2 meV per GPa. The least direct gap changes by −5 meV when squeezed and by +6 meV when stretched, so its dE/d ln V is 0.30 eV and its dE/dP is −31.3 meV per GPa. The integral of the spin density's size, which is 0.26 μB per atom, changes by +0.04% when squeezed and by −0.06% when stretched, so d ln m/d ln V is −0.03.", "The remaining notes are on the crystal's structure and ground state.", "Without a U, the gap in r²SCAN of a compound with moments on an open d shell can be several times too narrow."]}, "run_times": {"this_property": ["r²SCAN relaxation in a fixed cell, 9 runs (16 atoms, 168 k-points, spin-polarised): from 31 s (2 steps) to 55 s (4 steps) on 16 vCPUs (AMD EPYC), summing to 6.7 min.", "r²SCAN single point with band energies, 3 runs (16 atoms, 168 k-points, spin-polarised): from 28 s (bands at 94 k-points) to 35 s (bands at 95 k-points) on 16 vCPUs (AMD EPYC), summing to 96 s.", "Together these used 2.2 vCPU-hours."]}}